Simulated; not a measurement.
{"formula": "Ti5Rh4In", "space_group": "P4/mmm", "property": "electric field gradients and quadrupole couplings", "method": {"name": "r²SCAN", "program": "dft", "known_error": "In our tests on 74 crystals, none a known magnet or with a U, 83 quadrupole couplings lay typically 10% from the measured ones, but small ones can be far off, and in four salts with nearly degenerate d orbitals Fe's Mössbauer splittings were mostly 1.6 to 3 times too large."}, "notes": ["The gradients are for atoms at rest. Vzz is the tensor's principal value of largest size. A coupling is the size of eQVzz/h, for the isotope's tabulated quadrupole moment Q (Stone, IAEA, INDC(NDS)-0833, 2021). A site's number counts its element's sites in the structure's order.", "Spin–orbit coupling is left out, which can move the gradients at and beside In. In our tests it moved some heavy elements' by next to nothing, and Bi's in Bi₂Se₃ by over half.", "The gradients are those of the magnetic state, whose order, uneven filling of the orbitals or slight distortion can give a site a gradient or an asymmetry that the structure's symmetry forbids. Where it makes a site's atoms differ, the largest is given. An NQR line leaves out the hyperfine field of that order, which would split it.", "The remaining notes are on the crystal's structure and ground state.", "r²SCAN can give a metal moments that are too large, or that the real one lacks, and can choose the wrong order."], "caution": "Some of these results are doubtful; see the notes after them.", "values": {"sites": {"Ti1": {"Vzz_1e21_V_per_m2": -0.82, "asymmetry": 0.0, "isotope": "49Ti", "quadrupole_coupling_size_MHz": 4.92, "highest_NQR_line_MHz": 1.05}, "Ti2": {"Vzz_1e21_V_per_m2": 0.34, "asymmetry": 0.0, "isotope": "49Ti", "quadrupole_coupling_size_MHz": 2.0, "highest_NQR_line_MHz": 0.429}, "Ti3": {"Vzz_1e21_V_per_m2": 0.65, "asymmetry": 0.0, "isotope": "49Ti", "quadrupole_coupling_size_MHz": 3.87, "highest_NQR_line_MHz": 0.829}, "Rh1": {"Vzz_1e21_V_per_m2": 1.42, "asymmetry": 0.0}, "Rh2": {"Vzz_1e21_V_per_m2": 0.63, "asymmetry": 0.0}, "In": {"Vzz_1e21_V_per_m2": -12.8, "asymmetry": 0.0, "Vzz_axis": "along c", "isotope": "115In", "quadrupole_coupling_size_MHz": 239, "highest_NQR_line_MHz": 39.8}}}, "structure": {"cell": {"a": 2.949, "c": 18.061}, "sites": [["Ti", "1a", 0, 0, 0], ["Ti", "2g", 0, 0, 0.1883], ["Ti", "2g", 0, 0, 0.3757], ["Rh", "2h", 0.5, 0.5, 0.1], ["Rh", "2h", 0.5, 0.5, 0.2767], ["In", "1d", 0.5, 0.5, 0.5]], "relaxed_in": "r²SCAN", "starting_structure": "a calculated one from the Alexandria database"}, "ground_state": {"method": "r²SCAN", "program": "dft", "energy_above_hull_meV_per_atom": 28, "magnetic_order": "antiferromagnetic", "kind_of_order_is_decided_in_this_method": false}, "notes_on_the_results": {"notes": ["By Löwdin's projections, In's p orbital along the axis of Vzz holds 1.06 electrons, and the two across it 0.77 each on average. These counts move charge from anions to cations, so they compare only between sites with like neighbours, and to about 0.03 electron. In our tests such counts followed large changes of a gradient, but not always those of about 10%.", "At Ti1, Ti2, Ti3, Rh1 and Rh2, a coarser mesh of k-points may change the gradient by up to a quarter, or by 0.04 × 10²¹ V/m² where it is small.", "The remaining notes are on the crystal's structure and ground state.", "The magnetic order is undecided, since the lowest states are too close to rank with confidence."]}, "run_times": {"this_property": ["r²SCAN single point with electric field gradients, 2 runs (20 atoms, spin-polarised): 98 s (288 k-points) and 2.5 min (648 k-points) on 16 vCPUs (AMD EPYC).", "r²SCAN single point (20 atoms, 288 k-points, spin-polarised): 89 s on 16 vCPUs (AMD EPYC).", "Together these used 90 vCPU-minutes."]}}